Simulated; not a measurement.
{"formula": "SiC", "space_group": "P6_3mc", "property": "point defect", "of": {"defect": "Si vacancy", "site": ["Si", "2b", "1/3", "2/3", 0.4376]}, "method": {"name": "r²SCAN supercell at one k-point, searched from several starting structures in PBEsol, corrected for its size, and set against HSE06's band edges", "program": "VASP 6.6.1, with our DFT code for the band edges and the permittivity, and pydefect 0.10.1 for the correction", "known_error": "This sort of defect wasn't checked systematically, but donors' levels deeper than 0.1 eV were 0.4 eV from measured ones on average, and anion vacancies' 0.6 eV; formation energies were 0.5 eV off for Schottky and Frenkel pairs, nearly all in halides, and a like calculation of neutral oxygen vacancies was 0.8 eV off."}, "notes": ["The remaining notes are on the crystal's structure and ground state.", "The gap in r²SCAN is typically 20 to 30% too narrow, by our tests."], "caution": "Some of these results are doubtful; see the notes after them.", "values": {"stable_charges": null, "transition_levels": null, "formation_energy_with_fermi_level_at_valence_band_top_eV": null, "formation_energy_with_fermi_level_in_mid_gap_eV": null}, "structure": {"cell": {"a": 3.078, "c": 40.289}, "sites": [["Si", "2a", 0, 0, 0], ["Si", "2a", 0, 0, 0.125], ["Si", "2a", 0, 0, 0.2501], ["Si", "2b", "1/3", "2/3", 0.0625], ["Si", "2b", "1/3", "2/3", 0.3125], ["Si", "2b", "1/3", "2/3", 0.4376], ["Si", "2b", "1/3", "2/3", 0.6876], ["Si", "2b", "1/3", "2/3", 0.8751], ["C", "2a", 0, 0, 0.0469], ["C", "2a", 0, 0, 0.1719], ["C", "2a", 0, 0, 0.297], ["C", "2b", "1/3", "2/3", 0.1095], ["C", "2b", "1/3", "2/3", 0.3594], ["C", "2b", "1/3", "2/3", 0.4844], ["C", "2b", "1/3", "2/3", 0.7346], ["C", "2b", "1/3", "2/3", 0.9221]], "relaxed_in": "r²SCAN", "starting_structure": "a calculated one from the Materials Project"}, "ground_state": {"method": "r²SCAN", "program": "our DFT code", "energy_above_hull_meV_per_atom": 0, "magnetic_order": "none"}, "notes_on_the_results": {"notes": ["Charges from +4 to −4 were calculated, in a supercell of 288 atoms whose images lie 9.2 Å apart. There, at one mean-value k-point, away from Γ, VASP relaxed 48 defect structures with PBEsol, and then, with r²SCAN, the best at each charge that the defect held. A relaxation stops, often at its first step in the second functional, once it is predicted to gain under 4 meV more in the first or 8 meV in the second, and that gain is counted. One that runs out of steps may have up to 50 meV left. The size correction (after Kumagai and Oba) uses a static permittivity of 9.8 to 10.3 by axis. Of two sites it is on the one that is lowest at a charge of −4, by 0.12 eV in PBEsol. Its other charges were started only there, and on another site its levels may differ. Of the eight sites that Si has, only three were calculated.", "The band edges are HSE06's, by our DFT code, 2.9 eV apart. Aligned by the mean electrostatic potential, HSE06's valence-band top lies 0.49 eV below r²SCAN's, and its conduction-band bottom 0.03 eV above r²SCAN's, whose gap is 2.35 eV with the supercell's settings. Unless it is said below, a deep level stays put while those edges move, so its depth changes by that edge's shift.", "The defect's levels aren't settled, since at a charge of +1, −1 and −2 a run didn't finish or didn't settle.", "The study goes on without counting those runs of the defect, so none of the numbers below is settled. That leaves no calculated state at a charge of −1, though one there may be stable. It may lie far lower, so any formation energy below may be far too high, and any charge beyond those that were calculated is a guess. As the Fermi level rises through the gap, the defect's charge goes from +2 to +1, then 0, then −2. (+2/+1) lies 1.44 eV above the valence-band top and 1.43 eV below the conduction-band bottom. (+1/0) lies 2.07 eV above the valence-band top and 0.80 eV below the conduction-band bottom. (0/−2) isn't settled: at a charge of −1, a state that holds its hole may be missing. Whatever that state's energy, the charges 0 and −2 cross 2.17 eV above the valence-band top and 0.70 eV below the conduction-band bottom. The charge of 0 may not be stable at all, since the state at a charge of −1 may lie lower.", "At a charge of −2, its 4 nearest C (at first 1.89 Å away) move about 0.15 Å outwards. At a charge of 0, with two unpaired electrons and 77% of the atoms' spin on four C, its 4 nearest C (at first 1.89 Å away) move about 0.2 Å outwards. At a charge of +1, with one unpaired electron and 55% of the atoms' spin on one C, one C atom nearby moves 2.4 Å, into the empty site, and then has 3 C at 1.56 Å. At a charge of +2, one C atom nearby moves 2.4 Å, into the empty site, and then has 3 C at 1.53 Å.", "Formation energy, not settled: 6.31 eV with the Fermi level in mid-gap (3.44 eV at the valence-band top and 5.54 eV at the conduction-band bottom), under the conditions of growth that favour the defect most, with a chemical potential, counted from the element at 0 K, of −0.60 eV for Si, in equilibrium with elemental C. Under the conditions that favour it least, it costs 0.60 eV more.", "At a charge of +1 the defect can capture a hole from the valence-band top, which frees 1.44 eV. Its luminescence isn't settled, since its levels aren't, so these numbers are only for information. The atoms then move, by 1.1 amu^½ Å in mass-weighted distance, and give 0.12 eV to phonons, so the emission peaks at 1.32 eV. By the forces that set off that motion, the phonons' mean energy is 85 meV, and so the Huang–Rhys factor is 1.4. That makes the band 0.24 eV wide at half its height in the cold, and 0.24 eV at 300 K. The two states' parabolas cross 3.7 eV up, which is the classical barrier to capture without light. Any error in HSE06's gap passes into these energies.", "At a charge of +4, +2, +1 and −2 at least one starting structure didn't settle, or rearranged the whole cell, and is left out. It didn't settle on every site, so a lower one may have been missed. At a charge of −2 or above, the vacancy's holes can bond the anions around it in many ways. So further starting structures brought those anions together, or moved one towards the empty site. The most promising new structures, if any, were also relaxed in r²SCAN, and count where it finds them clearly lower. A still lower one isn't ruled out.", "These further numbers aren't settled. With a calculated band mass of 1.7 free-electron masses, a hydrogen-like model would bind the hole at a charge of −1 by roughly 0.93 eV, though it doesn't hold for so tight an orbit.", "Each charge's spin was chosen at a k-point that splits degenerate levels, and in PBEsol unless another came close there, so a higher one may be the true one. At a charge of +1 and +2 it has in effect become C on Si's site beside a vacancy of C. No barrier to that change was calculated, so a plain vacancy may persist, with other levels. Only the nearest neighbours are listed, so longer bonds may be left out.", "The remaining notes are on the crystal's structure and ground state.", "One structure of this formula that might lie lower, SiC (a second form in space group R3m, with 98 atoms in its primitive cell), went uncalculated, so the energy above the hull may be too low."]}, "run_times": {"this_property": ["Our DFT code, r²SCAN single point (32 atoms, 64 k-points): 8 s on 4 vCPUs (AMD EPYC).", "Our DFT code, HSE06 single point (32 atoms, 64 k-points): 62 s on 16 vCPUs (AMD EPYC).", "Our DFT code, r²SCAN single point with band energies (32 atoms, 100 k-points, bands at 4 k-points): 11 s on 4 vCPUs (AMD EPYC).", "Our DFT code, r²SCAN DFPT Γ-point phonons, permittivity and Born charges with their ground state (32 atoms, 64 k-points, further k-points of its own for the field's response): 94 s on 16 vCPUs (AMD EPYC).", "pydefect, finite-size charge corrections, 38 runs: 3 to 10 s each on 4 vCPUs, summing to 3.3 min.", "Its runs, timed or not, include those on the perfect crystal, and any on an element, but not those behind its hull of competing phases."]}}